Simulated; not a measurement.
{"formula": "Ga8SbAs7", "space_group": "F-43m", "property": "point defect", "of": {"defect": "O on Sb's site"}, "method": {"name": "DD-RSH-CAM supercell at one k-point, with the atoms relaxed from where r²SCAN left them after a search in PBEsol, and corrected for its size, with r²SCAN's changes of energy in a larger supercell of 128 atoms", "program": "VASP 6.6.1, with our DFT code for the band gap and the permittivities, and pydefect 0.10.1 for the correction", "known_error": "Seventeen donors' levels were 0.19 eV from measured ones on average, but the six deeper than 0.1 eV were 0.4 off and the worst 1.7; those tests had no larger supercell and no relaxation in the hybrid."}, "notes": ["Those differ slightly, which adds to the error of any difference between the runs, and can by itself fail a check.", "Charges from +1 to −1 were calculated, in a supercell of 64 atoms whose images lie 11.5 Å apart. There, at one mean-value k-point, away from Γ, VASP relaxed eight defect structures with PBEsol, and then, with r²SCAN, the best at each charge that the defect held. A relaxation stops, often at its first step in the second functional, once it is predicted to gain under 4 meV more in the first or 8 meV in the second, and that gain is counted. One that runs out of steps may have up to 50 meV left. The size correction (after Kumagai and Oba) uses a static permittivity of 13.2, from our DFT code's perturbation theory with r²SCAN. That functional gives this crystal a direct gap of only 0.55 eV, so the permittivity is a rough one, from a coarse k-mesh that avoids the points of high symmetry.", "Only the nearest neighbours are listed, so longer bonds may be left out.", "The remaining notes are on the crystal's structure and ground state.", "With spin–orbit coupling a gap in r²SCAN is usually too narrow, so it needn't be nearer the real one than the gap without."], "caution": "Some of these results are doubtful; see the notes after them.", "structure": {"cell": {"a": 11.455}, "sites": [["Ga", "16e", 0.1295, 0.1295, 0.1295], ["Ga", "16e", 0.6247, 0.6247, 0.6247], ["Sb", "4a", 0, 0, 0], ["As", "4b", 0.5, 0.5, 0.5], ["As", "24g", 0.0001, 0.25, 0.25]], "relaxed_in": "r²SCAN", "starting_structure": "an ordered model of a disordered alloy, made by putting other elements into a structure from the Materials Project or the Crystallography Open Database and relaxing it with the learned potential PET-OMat"}, "values": {"host_band_gap_eV": 1.03, "stable_charges": [1, -1], "further_charges_may_be_stable": true, "transition_levels": [{"charges": "+1/-1", "above_valence_band_eV": 0.75, "below_conduction_band_eV": 0.28}]}, "ground_state": {"method": "r²SCAN", "program": "our DFT code", "energy_above_hull_meV_per_atom": 18, "magnetic_order": "none"}, "notes_on_the_results": {"notes": ["VASP then relaxed the perfect cell and three of the defect's structures in DD-RSH-CAM, on the same lattice. The perfect cell's atoms moved by up to 0.01 Å, which gained 0.00 eV, and the defect's structures were given the same moves beforehand. The valence-band top is the perfect cell's highest level, moved by r²SCAN's step from its k-point to the true top. The gap of 1.03 eV is DD-RSH-CAM's by our DFT code on r²SCAN's structure, plus the 0.01 eV by which relaxing widened it at the cell's k-point. These values leave out spin–orbit coupling, which narrows the ground state's gap by 0.14 eV. DD-RSH-CAM's share of exact exchange falls from 100% at short range to 8% at long range, which is the inverse of the crystal's electronic permittivity, and is half way between at 0.4 Å.", "With r²SCAN, VASP also relaxed the states that are stable or nearly so in a larger supercell, of 128 atoms whose images lie 16.2 Å apart, and corrected them likewise. That changed their energies by +0.03 eV at +1, −0.01 eV at 0 and −0.23 eV at −1. DD-RSH-CAM wasn't run in that cell, and its energies at those charges are given the same changes. A still larger cell might move a level by up to as much again, either way.", "As the Fermi level rises through the gap, the defect's charge goes from +1 to −1. (+1/−1) lies 0.75 eV above the valence-band top and 0.28 eV below the conduction-band bottom. It takes more than one electron at once, but there the charge 0 lies 0.05 eV higher, so near that a negative U isn't shown.", "Counting from the valence-band top, the study from r²SCAN's energies, in HSE06's gap of 0.9 eV, has (+1/−1) at 0.64 eV. That puts (+1/−1) 0.27 eV below HSE06's conduction-band bottom.", "At a charge of +1, it has 4 Ga at 2.16 to 2.21 Å, where Sb had 4 Ga at 2.56 Å. At a charge of −1, it has 3 Ga at 1.92 to 2.07 Å, where Sb had 4 Ga at 2.56 Å (of which 1 Ga is now 3.00 Å away), and lies 0.8 Å off the site, and one Ga atom has moved 1.1 Å towards the defect's site.", "The defect's own relaxation in DD-RSH-CAM gained 0.00 eV at +1, 0.00 eV at 0 and 0.02 eV at −1.", "The following capture's numbers are only for information, and aren't settled, since one of its two states isn't counted as stable. At a charge of −1 the defect can capture a hole from the valence-band top, which frees 0.70 eV. The atoms then move, by 9.4 amu^½ Å in mass-weighted distance, and give 0.77 eV to phonons, which is more than that, so it gives off no light. By the forces that set off that motion, the phonons' mean energy is 15 meV, and so the Huang–Rhys factor is 52. The two states' parabolas cross 0.00 eV up, which is the classical barrier to capture without light. Any error in DD-RSH-CAM's gap passes into these energies. This capture is at the level (0/−1), 0.70 eV above the valence-band top and 0.33 eV below the conduction-band bottom. That isn't among the levels above, since the state at a charge of 0 misses being stable by 0.05 eV where it comes nearest. In that state, with one unpaired electron and 38% of the atoms' spin on three Ga, it has 4 Ga at 2.11 to 2.17 Å, where Sb had 4 Ga at 2.56 Å.", "At a charge of −1 the extra electrons spread widely from each of the search's usual starting structures that settled in PBEsol, whose conduction band lies too low. So three distorted starting structures were relaxed again at a k-point where that band lies 0.85 eV higher. The lowest structure that kept those electrons localised was relaxed in r²SCAN at the usual k-point, and kept them there too.", "The remaining notes are on the crystal's structure and ground state.", "Without spin–orbit coupling, a narrow gap in r²SCAN of a compound of Sb, Te, Hg or Tl can be too wide as well as too narrow."]}, "run_times": {"this_property": ["Our DFT code, r²SCAN DFPT permittivity and Born charges with their ground state (16 atoms, 5×5×5 k-mesh, further k-points of its own for the field's response): 69 s on 16 vCPUs (AMD EPYC).", "Our DFT code, RPA@r²SCAN dielectric matrix at one q-point with its ground state (16 atoms, 1 k-point, 1,567 empty bands, 150 eV screening cutoff): 31 s on 16 vCPUs (AMD EPYC).", "Our DFT code, DD-RSH-CAM single point (16 atoms, 4×4×4 k-mesh): 1.9 min on 16 vCPUs (AMD EPYC).", "Our DFT code, r²SCAN single point (16 atoms, 3×3×3 k-mesh): 9 s on 4 vCPUs (Intel Xeon Platinum 8488C).", "Our DFT code, HSE06 single point (16 atoms, 4×4×4 k-mesh): 40 s on 16 vCPUs (AMD EPYC).", "Our DFT code, r²SCAN single point with band energies (16 atoms, 4×4×4 k-mesh, bands at 4 k-points): 15 s on 4 vCPUs (Intel Xeon 6975P-C).", "Our DFT code, r²SCAN DFPT permittivity and Born charges with their ground state (16 atoms, 3×3×3 k-mesh): 7.4 min on 4 vCPUs (Intel Xeon Platinum 8175M).", "Our DFT code, r²SCAN DFPT Γ-point phonons with their ground state (16 atoms, 3×3×3 k-mesh): 15 min on 16 vCPUs (AMD EPYC).", "pydefect, finite-size charge corrections, 13 runs: 2 to 3 s each on 4 vCPUs, summing to 29 s.", "Its runs, timed or not, include those on the perfect crystal, and the semilocal search for the defect's structures."]}}